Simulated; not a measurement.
{"formula": "Ca4SiN4", "space_group": "P2_1/c", "property": "point defect", "of": {"defect": "interstitial H"}, "method": {"name": "r²SCAN supercell at one k-point, searched from several starting structures in PBEsol, corrected for its size, and set against HSE06's band edges", "program": "VASP 6.6.1, with our DFT code for the band edges and the permittivity, and pydefect 0.10.1 for the correction", "known_error": "Hydrogen's levels were 0.07 eV from measured ones on average in eight semiconductors; formation energies were 0.5 eV off for Schottky and Frenkel pairs, nearly all in halides, and a like calculation of neutral oxygen vacancies was 0.8 eV off."}, "notes": ["Charges from +1 to −1 were calculated, in a supercell of 72 atoms whose images lie 10.9 Å apart. There, at one mean-value k-point, away from Γ, VASP relaxed twelve defect structures with PBEsol, and then, with r²SCAN, the best at each charge that the defect held. A relaxation stops, often at its first step in the second functional, once it is predicted to gain under 4 meV more in the first or 8 meV in the second, and that gain is counted. One that runs out of steps may have up to 50 meV left. The size correction (after Kumagai and Oba) uses a static permittivity of 13.2 to 17.7 by axis.", "Only its likeliest places were calculated, so a lower one may have been missed. Only the nearest neighbours are listed, so longer bonds may be left out. HSE06 often makes so wide a gap too narrow, by a few tenths of an eV or, in the widest, by over 2 eV, so levels may lie further from one edge or both than is given, and one just inside the true gap may be missed. The edges' error also passes into the formation energies of charged states, and of those with a shallow or localised carrier.", "The remaining notes are on the crystal's structure and ground state.", "The gap in r²SCAN is typically 20 to 30% too narrow, by our tests."], "caution": "Some of these results are doubtful; see the notes after them.", "structure": {"cell": {"a": 9.138, "b": 5.958, "c": 10.952, "beta": 116.29}, "sites": [["Ca", "4e", 0.0459, 0.0805, 0.3787], ["Ca", "4e", 0.149, 0.0776, 0.154], ["Ca", "4e", 0.3548, 0.6514, 0.2317], ["Ca", "4e", 0.4194, 0.244, 0.4563], ["Si", "4e", 0.233, 0.6464, 0.4516], ["N", "4e", 0.0941, 0.7458, 0.5114], ["N", "4e", 0.1626, 0.0684, 0.8256], ["N", "4e", 0.3001, 0.621, 0.8885], ["N", "4e", 0.3984, 0.5306, 0.6047]], "relaxed_in": "r²SCAN", "starting_structure": "a measured one from the Crystallography Open Database"}, "values": {"host_band_gap_eV": 2.46, "stable_charges": [1, -1], "further_charges_may_be_stable": true, "transition_levels": [{"charges": "+1/-1", "above_valence_band_eV": 1.51, "below_conduction_band_eV": 0.96}], "formation_energy_with_fermi_level_at_valence_band_top_eV": {"+1": -0.89, "-1": 2.12}, "formation_energy_with_fermi_level_in_mid_gap_eV": 0.34, "growth_for_these_energies": {"favours_the_defect": "most", "chemical_potentials_from_elements_at_0_K_eV": {"H": -0.74}, "in_equilibrium_with": ["solid CaNH (structure by analogy)", "solid Ca₃SiN₃H from OQMD"]}}, "ground_state": {"method": "r²SCAN", "program": "our DFT code", "energy_above_hull_meV_per_atom": 0, "magnetic_order": "none"}, "notes_on_the_results": {"notes": ["Aligned by the mean electrostatic potential, HSE06's valence-band top lies 0.52 eV below r²SCAN's, and its conduction-band bottom 0.11 eV above r²SCAN's, whose gap is 1.84 eV with the supercell's settings. Unless it is said below, a deep level stays put while those edges move, so its depth changes by that edge's shift.", "The level (+1/−1) is where those two charges cross, but the charge 0 may be stable between them, since the search for a trapped electron found only one that has at most a quarter of its orbital on any one atom, and whose depth this method can't give. Such a carrier can still be a small polaron that one atom shares with its neighbours. By r²SCAN or r²SCAN+rVV10, with the self-interaction taken out, most that we examined had over two thirds of their orbital on seven atoms. The charge of −1 may not be stable at all, since the state at a charge of 0 may lie lower.", "At a charge of +1, it has 1 N at 1.03 Å. At a charge of −1, it has 4 Ca at 2.15 to 2.44 Å.", "From H₂ gas at 1000 K and 1 bar, whatever else that would form, H⁺ costs −0.92 eV with the Fermi level at the valence-band top.", "These further numbers aren't settled. A state at a charge of 0 isn't counted, since a carrier might trap itself more deeply. If it is counted, then by r²SCAN's own states, at +1, 0 and −1, the metastable (+1/0) lies 0.50 eV below the conduction-band bottom. At a charge of 0 the search for a trapped electron found one that is bound by 0.58 eV, but only 17% of it lies on its leading atom. The distortion that traps the electron costs 0.60 eV, so that its light would peak at 1.28 eV.", "H₂ and N₂ are taken as no richer than at 1000 K and 1 bar, and all else is at 0 K. With the Fermi level less than 0.89 eV above the valence-band top, or less than 0.34 eV below the conduction-band bottom, its energy is below zero, so it would form until it had pushed the Fermi level back.", "The remaining notes are on the crystal's structure and ground state.", "Learned potentials relaxed some other structures of this formula and put them higher, and DFT didn't calculate them, so one may still be lower."]}, "run_times": {"this_property": ["Our DFT code, r²SCAN single point (36 atoms, 24 k-points): 13 s on 4 vCPUs (Intel Xeon 6975P-C).", "Our DFT code, HSE06 single point (36 atoms, 24 k-points): 2.1 min on 32 vCPUs (AMD EPYC).", "Our DFT code, r²SCAN single point with band energies (36 atoms, 50 k-points, bands at 4 k-points): 9 s on 16 vCPUs (AMD EPYC).", "Our DFT code, r²SCAN DFPT Γ-point phonons, permittivity and Born charges with their ground state (36 atoms, 36 k-points, further k-points of its own for the field's response): 1.9 min on 16 vCPUs (AMD EPYC).", "pydefect, finite-size charge corrections, 15 runs: 2 to 3 s each on 4 vCPUs (Intel Xeon), summing to 31 s.", "Its runs, timed or not, include those on the perfect crystal, and any on an element, but not those behind its hull of competing phases."]}}